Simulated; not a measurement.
{"formula": "Cu2InAlSe2S2", "space_group": "C2", "property": "Bader charges", "method": {"name": "r²SCAN, with Bader's analysis of the density", "program": "our DFT code", "known_error": "In our tests on over 100 crystals, our DFT code's and VASP's mean charges of an element differed by 0.01 e in the median, and by about 0.3 e at most, in perchlorates, where our DFT code's match a calculation with all the electrons."}, "notes": ["A Bader charge is not an oxidation state: in a salt it's usually smaller, and in an alloy it also counts how the atoms share the space.", "Our own script averages the atoms' charges, and gives any maximum of the density on a bond between two like atoms of a non-metal or metalloid to those atoms.", "The remaining notes are on the crystal's structure and ground state.", "r²SCAN puts Cu's and Ag's filled d levels too high, so such a compound's gap is typically 0.6 to 1.1 eV too narrow, and can close."], "structure": {"cell": {"a": 7.822, "b": 11.093, "c": 5.544, "beta": 134.79}, "sites": [["Cu", "2a", 0, 0, 0], ["Cu", "2b", 0, 0.7211, 0.5], ["In", "2a", 0, 0.4867, 0], ["Al", "2b", 0, 0.2293, 0.5], ["Se", "4c", 0.2315, 0.8518, 0.9993], ["S", "4c", 0.2331, 0.1162, 0.478]], "relaxed_in": "r²SCAN", "starting_structure": "a calculated one from the Open Quantum Materials Database"}, "values": {"mean_charges_e": {"Cu": 0.48, "In": 1.22, "Al": 2.26, "Se": -1.05, "S": -1.18}, "mean_basin_volumes_Å3": {"Cu": 14.8, "In": 19.4, "Al": 5.9, "Se": 30.8, "S": 27.1}}, "ground_state": {"method": "r²SCAN", "program": "our DFT code", "energy_above_hull_meV_per_atom": 45, "magnetic_order": "none"}, "run_times": {"this_property": ["Our DFT code, r²SCAN single point with Bader charges (8 atoms, 245 k-points): 24 s on 4 vCPUs (AMD EPYC)."]}}